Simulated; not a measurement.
{"formula": "CoPtO2", "space_group": "R-3m", "property": "core-level binding energy in X-ray photoemission", "of": {"line": "Pt 4f7/2"}, "method": {"name": "r²SCAN+U (U = 2.3 eV on Co) without the valence electrons' spin–orbit coupling, with a core electron lifted to the Fermi level on one atom in a supercell of 64 atoms, and the valence electrons relaxed (ΔSCF)", "program": "dft", "known_error": "We have set no line with a U against a measurement. Without one, r²SCAN's own energies in crystals with a gap were usually too high, by up to 1.3 eV for a 1s line and 3.8 for others."}, "notes": ["The energies are the calculation's own, with no measured line to set their scale. In the supercell, the DFT code's search for a lower state of the electrons was off. Satellites, vibrations and surfaces are left out."], "caution": "The crystal's structure or ground state is in some doubt; see the notes after the results.", "structure": {"cell": {"a": 2.825, "c": 17.808}, "sites": [["Co", "3a", 0, 0, 0], ["Pt", "3b", 0, 0, 0.5], ["O", "6c", 0, 0, 0.3879]], "relaxed_in": "r²SCAN+U (U = 2.3 eV on Co)", "starting_structure": "a calculated one from the Materials Project"}, "values": {"binding_energy_from_the_fermi_level_eV": 71.8, "counted_from": "the Fermi level"}, "ground_state": {"method": "r²SCAN+U", "program": "dft", "energy_above_hull_meV_per_atom": 0, "magnetic_order": "none"}, "notes_on_the_results": {"notes": ["The same calculation in plain r²SCAN gives 71.79 eV.", "The remaining notes are on the crystal's structure and ground state.", "The crystal comes out as a metal with its U, which suits insulators: a U favours moments, and an order of charges or orbitals that would open a gap can be missed."]}, "run_times": {"this_property": ["r²SCAN+U single point (4 atoms, 800 k-points): 5 s on 4 vCPUs (AMD EPYC).", "r²SCAN+U ΔSCF core-level binding energy from a ground state and a spin-polarised core-hole run (64 atoms, 50 k-points): 3.2 min on 16 vCPUs (AMD EPYC).", "r²SCAN single point (4 atoms, 800 k-points): 5 s on 4 vCPUs (AMD EPYC).", "r²SCAN ΔSCF core-level binding energy from a ground state and a spin-polarised core-hole run (64 atoms, 50 k-points): 2.5 min on 16 vCPUs (AMD EPYC).", "Together these used 91 vCPU-minutes."]}}